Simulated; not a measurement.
{"step": "Al(N(CH3)2)3* → Al(N(CH3)2)2* + N(CH3)2*", "face": "CoAl(110)", "about": "Part of a network of reactions for the thermal atomic layer deposition of CoAl on itself. The slab was cut from the crystal at rev-vdW-DF2's lattice (a = 2.839 Å), and is 6.2 Å thick, with its lowest 50% of atoms held and Al and Co outermost. It's the face that NiAl and RhAl have lowest in rev-vdW-DF2, and its surface energy is 5% above that of CoAl's own lowest, (210), at the middle of the film's range of chemical potentials. In rev-vdW-DF2's tests of this slab with Cl, CO and an adatom, a finer k-mesh than the energies' moved an energy of adsorption by up to 0.02 eV (0.8%), a wider cell (where the site was the same) by 0.006 eV (0.3%), and more held layers by 0.04 eV (1.9%), where the percentages are of those energies' mean size. The clean slab has no moment in rev-vdW-DF2, but r²SCAN+rVV10 has a magnetic state that is 41 meV an atom lower, which isn't used.", "method": "Plane-wave PAW DFT in our DFT code. rev-vdW-DF2 made the structures and vibrations, from starts that learned potentials proposed, and r²SCAN+rVV10, optB88-vdW and RPBE are single points on those structures. optB88-vdW is close kin to rev-vdW-DF2, so their agreement shows little, and RPBE has no dispersion, so it binds large fragments too weakly. A star marks what is adsorbed. Each fragment is alone in its cell on a clean face, where a film that grows is crowded and rough. Energies are electronic, with no zero-point energy unless they say so. The slab is Al56Co56, with its lowest 56 atoms held, in a cell of 1.60 nm² by 25 Å, with a dipole correction. Its k-mesh is 2×2 shifted for structures and 2×2 shifted for energies, which are extrapolated from a Gaussian smearing of 0.2 eV. Each energy had a search for lower electronic states. rev-vdW-DF2's also tested for a magnet, and the other methods have spin only where it found one. Wavenumbers are with the slab held still, so by the reduced mass the stretch of a bond to one of its atoms is too low, by up to about half where that atom is much the lighter. Reactants and products are each at their lowest found, and apart, from runs that aren't among those timed here. For a metal complex that any cycle doses, a whole silane, H2, O2, O3 and N2O, that is only among the forms in which it lands from the gas. Free molecules and solids were relaxed in rev-vdW-DF2 too, in cells and meshes of their own, and each method has one cutoff for them and the slab. Atoms count as bonded within 1.22 times the sum of their covalent radii plus 0.1 Å, and hollows of different stacking aren't told apart.", "search": "The learned potential PET-MAD began 18 scans and 40 guesses with the bonds half made, and refined the lowest, which it also tried at 24 other places. Another learned potential climbed from 32 copies of the lowest tops. A second search began from a low pose of Al(N(CH3)2)3* that DFT had relaxed, and DFT also tried pulling that apart. DFT tried 2 of the lowest paths, and a lower one may exist. Moves between sites and conformers are taken to be faster than the step. One calculator jumped between all these structures, which is the likely cause of any warning on its trajectory's energy.", "known_errors": ["Against 15 barriers of small molecules on Ru, Rh, Ir and NiAl, derived from measurements (three are those of functionals that match molecular beams, one of them RPBE), the mean absolute error was 0.41 eV (46% of the mean size) in rev-vdW-DF2, 0.50 (55%) in r²SCAN+rVV10, 0.35 (39%) in optB88-vdW and 0.16 (18%) in RPBE. On average rev-vdW-DF2 put the 7 from the gas 0.56 eV (77%) too low, the 5 splittings on the surface 0.29 eV (31%) too low and the 3 recombinations 0.28 eV (22%) too high. In rev-vdW-DF2, 29 differences between them of over 0.2 eV (0.87 on average) were 58% off, and 86% had the right sign. So rev-vdW-DF2 missed our pass mark (0.2 eV and 25%, with differences under 50% off and 85% right in sign). RPBE met it. Trends between faces are barely tested. No measured case had a halogen, a precursor or a large ligand, or was on Mo or a silicide.", "In all 26 whole reactions that were checked against tabulated enthalpies (of metal halides, carbonyls and RuO₄), all four methods put the way from the gaseous precursor to the film too far uphill, by a mean 1.6 to 1.9 eV a molecule (47% to 57% of the mean size). Their spread doesn't show this error, and how it's shared among the steps is unknown.", "A random 162 steps were searched again on PET-MAD alone, about three times as hard and from another seed. In rev-vdW-DF2 its top was over 0.1 eV lower (about 14% of a typical barrier) in 24, and that much higher in 11. Only 10 of the lower ones were converged saddles that lead to the products, and those were at most 0.5 eV lower.", "As a test of the program alone, VASP made r²SCAN+rVV10 single points on the same structures for 1099 steps of smaller fragments without spin. Its barriers differed from our DFT code's by a mean 0.004 eV (0.6% of their mean size), and by at most 0.03."], "outcome": "The top is a saddle that was converged on DFT's forces, with a negative curvature along its mode. DFT relaxations from its two sides gave the structures before and after it. Those could stop at 0.05 eV/Å, so either may be a shelf and no true minimum.", "top_above_the_reactants_eV": {"rev-vdW-DF2": 0.47, "r²SCAN+rVV10": 0.21, "optB88-vdW": 0.6, "RPBE": 0.65, "range": "0.44 eV, 91% of their mean size (0.39 eV without RPBE)"}, "top_above_the_free_molecule_eV": {"rev-vdW-DF2": -2.08, "r²SCAN+rVV10": -2.44, "optB88-vdW": -2.07, "RPBE": -0.03, "range": "2.41 eV, 146% of their mean size (0.37 eV without RPBE)", "signs": "too near zero to tell"}, "reaction_energy_eV": {"rev-vdW-DF2": -0.09, "r²SCAN+rVV10": -0.2, "optB88-vdW": 0.05, "RPBE": 0.04, "range": "0.25 eV, of values near zero (0.25 eV without RPBE)", "signs": "differ"}, "rates": {"about": "By transition-state theory, at kT/h over the highest in free energy of the top and the two sides, with no tunnelling, diffusion or count of equivalent paths. Where two fragments meet, a constant is per site, and is to be multiplied by both coverages. The adsorbate's atoms vibrate harmonically on a rigid slab, with imaginary modes and those under 50 cm⁻¹ raised to that, which understates the entropy of what is loosely bound.", "°C": [200, 300, 400], "forward": {"rev-vdW-DF2_zero_point_change_to_the_top_eV": 0.01, "rev-vdW-DF2_prefactor_over_the_top_at_300_°C_per_s": "1.1e+12", "log10_rate_constant_per_s": {"rev-vdW-DF2": [7.0, 7.8, 8.5], "r²SCAN+rVV10": [9.7, 10.1, 10.4], "optB88-vdW": [5.6, 6.7, 7.5], "RPBE": [5.1, 6.3, 7.1], "range": [4.6, 3.8, 3.3], "range_without_RPBE": [4.1, 3.4, 2.9]}}, "backward": {"rev-vdW-DF2_zero_point_change_to_the_top_eV": 0.02, "rev-vdW-DF2_prefactor_over_the_top_at_300_°C_per_s": "1.7e+12", "log10_rate_constant_per_s": {"rev-vdW-DF2": [6.1, 7.2, 7.9], "r²SCAN+rVV10": [7.7, 8.5, 9.0], "optB88-vdW": [6.3, 7.3, 8.0], "RPBE": [5.5, 6.7, 7.5], "range": [2.2, 1.8, 1.5], "range_without_RPBE": [1.6, 1.3, 1.1]}}, "from_the_gas": {"about": "Of an ideal gas that is trapped at every collision, and then either leaves or takes this step, on 15 sites a nm².", "collisions_per_site_and_s_at_10_Pa": [6400.0, 5800.0, 5400.0], "log10_chance_per_collision": {"rev-vdW-DF2": [0.0, 0.0, 0.0], "r²SCAN+rVV10": [0.0, 0.0, 0.0], "optB88-vdW": [0.0, 0.0, 0.0], "RPBE": [-7.3, -7.2, -7.1], "range": [7.3, 7.2, 7.1], "range_without_RPBE": [0.0, 0.0, 0.0]}}}, "in_rev-vdW-DF2": {"apart": {"Al(N(CH3)2)3*": "Al to 2 Al and 1 Co; N to 1 Al (×2)", "Al(N(CH3)2)2*": "Al to 2 Al and 2 Co; N to 1 Al (×2)", "N(CH3)2*": "N to 1 Al and 1 Co; H to 1 Co"}, "along_the_path": {"before": {"eV_against_the_top_on_the_structures_mesh": -0.19, "parting_Al1–N6_Å": 1.98, "bonded": "Al to 2 Al and 2 Co; N to 1 Al; N to 1 Co"}, "top": {"eV_against_the_top_on_the_structures_mesh": 0.0, "parting_Al1–N6_Å": 2.27, "bonded": "Al to 1 Al and 2 Co; N to 1 Al; N to 1 Co"}, "after": {"eV_against_the_top_on_the_structures_mesh": -0.39, "parting_Al1–N6_Å": 3.37, "bonded": "Al to 2 Al and 2 Co; N to 1 Al and 1 Co; H to 1 Co; N to 1 Co"}}, "at_the_top": {"bonds_to_the_slab_Å": {"Al1–Co(s)": [2.4, 2.74], "Al1–Al(s)": [2.64], "N6–Al(s)": [2.1], "N15–Co(s)": [2.11]}, "own_bonds_Å": {"Al1–N6": 2.27, "C2–N6": 1.49, "N6–C7": 1.48, "Al1–N15": 1.94, "C11–N15": 1.48, "N15–C16": 1.47, "Al1–N24": 1.82, "C20–N24": 1.45, "N24–C25": 1.45}, "bader_charge_e": -0.04, "bader_charges_e": {"Al1": 2.2, "C2": 0.29, "N6": -1.34, "C7": 0.29, "C11": 0.29, "N15": -1.25, "C16": 0.31, "C20": 0.36, "N24": -1.38, "C25": 0.35}, "work_function_eV": {"clean": 5.01, "with_it": 4.3}, "d_band_centre_of_the_bonded_atoms_when_clean_eV": -0.72, "largest_move_of_a_slab_atom_Å": 0.27, "wavenumbers_cm-1": "109i 58 67 78 94 104 118 145 181 188 200 208 213 226 234 244 250 275 301 309 326 339 349 368 381 397 467 471 524 615 855 897 967 996 1002 1051 1058 1063 1075 1076 1095 1107 1116 1121 1157 1170 1189 1243 1371 1381 1388 1391 1395 1398 1408 1409 1414 1419 1420 1424 1431 1431 1443 1446 1448 1465 2803 2824 2829 2853 2863 2866 2868 2889 2905 2916 2930 2953 2953 2958 2968 2969 2988 3020", "structure_Å": "Al1 0.00 0.00 2.00; C2 -2.50 1.24 2.70; H3 -2.21 1.13 3.76; H4 -2.80 0.24 2.34; H5 -3.39 1.90 2.63; N6 -1.37 1.80 1.91; C7 -0.99 3.06 2.61; H8 -0.53 2.85 3.59; H9 -1.88 3.69 2.78; H10 -0.28 3.65 2.00; C11 2.67 -0.35 2.80; H12 3.74 -0.18 2.57; H13 2.41 -1.37 2.46; H14 2.56 -0.33 3.90; N15 1.81 0.68 2.18; C16 2.19 1.95 2.82; H17 3.25 2.19 2.61; H18 2.07 1.89 3.92; H19 1.58 2.78 2.46; C20 -0.04 -0.42 4.84; H21 -0.91 -0.12 5.47; H22 0.49 -1.21 5.40; H23 0.62 0.46 4.78; N24 -0.46 -0.86 3.53; C25 -1.42 -1.94 3.62; H26 -1.75 -2.26 2.62; H27 -2.32 -1.65 4.20; H28 -0.99 -2.83 4.13; Al(s) -0.59 1.59 -0.02; Co(s) 1.80 0.77 0.08; Co(s) -0.51 -0.88 -0.18"}}, "notes": ["Whatever has over nine atoms other than H is in a wider cell than the rest. Each energy is taken against its own cell's clean slab."], "doubts": ["Some of these results are doubtful; see the notes after them."], "notes_on_the_results": {"doubts": ["The top had the program's warning on its electronic state: unconfirmed nonmagnetic state."]}, "run_times": ["a search for a fragment's poses with the learned potential PET-MAD (140 atoms): 3,580 s on 16 vCPUs (AMD EPYC).", "a search for a step's saddles with the learned potential PET-MAD, 2 runs (140 atoms): 2,089 to 2,231 s each on 16 vCPUs (AMD EPYC, Intel Xeon).", "rev-vdW-DF2 search for a saddle and its ends in our DFT code, with the learned potential PET-MAD choosing the steps, 3 runs (140 atoms): 1,008 to 1,494 s each on 16 vCPUs (AMD EPYC).", "rev-vdW-DF2 relaxation of a slab in our DFT code (112 atoms): 90 s on 16 vCPUs (AMD EPYC).", "rev-vdW-DF2 single point on a slab in our DFT code, with a search for lower electronic states, 3 runs (112 to 140 atoms): 39 to 2,072 s each on 16 vCPUs (AMD EPYC).", "r²SCAN+rVV10 single point on a slab in our DFT code, with a search for lower electronic states, 2 runs (112 to 140 atoms): 229 to 317 s each on 16 vCPUs (AMD EPYC).", "optB88-vdW single point on a slab in our DFT code, with a search for lower electronic states, 2 runs (112 to 140 atoms): 59 to 62 s each on 16 vCPUs (AMD EPYC).", "RPBE single point on a slab in our DFT code, with a search for lower electronic states, 2 runs (112 to 140 atoms): 37 to 69 s each on 16 vCPUs (AMD EPYC).", "searches for saddles and their ends with a learned potential, and not DFT (140 atoms): 19 s on one shared H100.", "rev-vdW-DF2 force constants of an adsorbate by finite differences in our DFT code, 5 runs (140 atoms): 630 to 1,424 s each on 16 vCPUs (AMD EPYC)."]}